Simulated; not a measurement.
{"formula": "LuNiGe2", "space_group": "Cmcm", "property": "orbital make-up of the electronic states", "method": {"name": "r²SCAN, with Löwdin's projections of the states", "program": "our DFT code", "known_error": "In our tests on 61 crystals, our DFT code and VASP agreed within 0.05 eV on a centre and 1 point on a share nine times in ten, but another choice of orbitals often changes a share by 10 to 60% of itself, and typically moves a centre by 0.1 eV, or by 0.3 for an early metal's d and 0.7 for a metal's p."}, "notes": ["Our DFT code projects the states on free atoms' orbitals, made orthogonal by Löwdin's method, and our own script averages over energy, so counts and shares are approximate.", "A shell's centre is the mean energy of the middle 80% of its filled states, over all its element's atoms, and its marks are the means around their 10% and 90% points. Its count includes its share of the bonds, so a formally empty shell has one too.", "Energies are from the Fermi level, and states are counted down to −12 eV, or −17 for Lu 5d, Ge 4s and Ge 4p. A shell may have gaps between its marks, so its centre is a mean and needn't be a level. Weight in a distant band can pull a mark far out, and the centre too.", "Densities of states are of both spins, and are converged to about 5%, except beside narrow peaks and in dips. Those at the Fermi level are averaged over about 0.1 eV, so beside a steep edge they take in its tail.", "The rest of the states lies in shells that aren't named, such as most elements' outer s, or in no orbital, as between the atoms. Most metals' empty p shells aren't projected on, so their neighbours' counts and shares take in part of that weight.", "The d shell of Lu is wide enough to take in part of the neighbours' states, so its weight in the filled states and at the Fermi level can be too high.", "r²SCAN puts Lu's filled 4f levels too high, so their centre is too shallow.", "These states are calculated without spin–orbit coupling, which would split Lu 4f.", "The remaining notes are on the crystal's structure and ground state.", "A real form can lie above another if it is made at high pressure or temperature. DFT can also misrank two forms, as r²SCAN puts rutile above anatase, and hcp Co above bcc."], "structure": {"cell": {"a": 3.949, "b": 16.888, "c": 4.057}, "sites": [["Lu", "4c", 0, 0.107, 0.25], ["Ni", "4c", 0, 0.3252, 0.25], ["Ge", "4c", 0, 0.459, 0.25], ["Ge", "4c", 0, 0.7482, 0.25]], "relaxed_in": "r²SCAN", "starting_structure": "a calculated one from the Materials Project"}, "values": {"filled_shells": {"Lu 5d": {"electrons_per_atom": 2.2, "centre_eV": -3.3, "lower_mark_eV": -9.5, "upper_mark_eV": -0.6}, "Lu 4f": {"electrons_per_atom": 14.0, "centre_eV": -5.48, "lower_mark_eV": -5.5, "upper_mark_eV": -5.4}, "Ni 3d": {"electrons_per_atom": 8.9, "centre_eV": -2.51, "lower_mark_eV": -4.1, "upper_mark_eV": -1.3}, "Ge 4s": {"electrons_per_atom": 1.3, "centre_eV": -9.48, "lower_mark_eV": -12.0, "upper_mark_eV": -4.2}, "Ge 4p": {"electrons_per_atom": 2.9, "centre_eV": -3.99, "lower_mark_eV": -8.3, "upper_mark_eV": -1.1}}, "states_at_the_fermi_level_per_eV_per_atom": 0.35, "mean_states_per_eV_per_atom_in_ranges_from_the_fermi_level": {"−1.5 to 0 eV": 0.48, "−0.3 to 0 eV": 0.36, "0 to 0.3 eV": 0.31, "0 to 1.5 eV": 0.29}, "shares_at_the_fermi_level_percent": {"Ni 3d": 29, "Lu 5d": 29, "Ge 4p": 28, "Ge 4s": 8, "the rest": 6}, "states_at_the_fermi_level_per_eV_per_atom_of_its_element": {"Lu 5d": 0.4, "Lu 4f": 0.002, "Ni 3d": 0.41, "Ge 4s": 0.055, "Ge 4p": 0.2}}, "ground_state": {"method": "r²SCAN", "program": "our DFT code", "energy_above_hull_meV_per_atom": 27, "magnetic_order": "none"}, "notes_on_the_results": {"notes": ["Within 1.5 eV of the Fermi level the density of states, per eV and atom and averaged over about 0.1 eV, is highest (0.70) at the lower end of that range. Within 1.5 eV of the Fermi level it is lowest (0.21) at +0.90 eV.", "The remaining notes are on the crystal's structure and ground state.", "The crystal lies 27 meV per atom above another structure of this formula, a measured one (COD 4310640) in space group Immm."]}, "run_times": {"this_property": ["Our DFT code, r²SCAN single point with density of states (8 atoms, 9×9×9 k-mesh, 4,624-point k-mesh for the density of states): 50 s on 16 vCPUs (AMD EPYC)."]}}